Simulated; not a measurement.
{"formula": "BiVO4", "space_group": "I4_1/a", "property": "point defect", "of": {"defect": "interstitial H"}, "method": {"name": "r²SCAN supercell at one k-point, searched from several starting structures in PBEsol, corrected for its size, and set against HSE06's band edges", "program": "VASP 6.6.1, with our DFT code for the band edges and the permittivity, and pydefect 0.10.1 for the correction", "known_error": "This sort of defect wasn't checked systematically, but donors' levels deeper than 0.1 eV were 0.4 eV from measured ones on average, and anion vacancies' 0.6 eV; formation energies were 0.5 eV off for Schottky and Frenkel pairs, nearly all in halides, and a like calculation of neutral oxygen vacancies was 0.8 eV off."}, "notes": ["Charges from +1 to −1 were calculated, in a supercell of 60 atoms whose images lie 10.0 Å apart. There, at one mean-value k-point, away from Γ, VASP relaxed ten defect structures with PBEsol, and then, with r²SCAN, the best at each charge that the defect held. A relaxation stops, often at its first step in the second functional, once it is predicted to gain under 4 meV more in the first or 8 meV in the second, and that gain is counted. One that runs out of steps may have up to 50 meV left. The size correction (after Kumagai and Oba) uses a static permittivity of 67 to 90 by axis.", "Only its likeliest places were calculated, so a lower one may have been missed. Only the nearest neighbours are listed, so longer bonds may be left out. In such a compound of Bi and V, HSE06's gap may be too wide as well as too narrow, and the levels' depths err with it. The edges' error also passes into the formation energies of charged states, and of those with a shallow or localised carrier.", "The remaining notes are on the crystal's structure and ground state.", "With spin–orbit coupling a gap in r²SCAN is usually too narrow, so it needn't be nearer the real one than the gap without."], "structure": {"origin_choice": 2, "cell": {"a": 5.121, "c": 11.621}, "sites": [["Bi", "4a", 0, 0.25, 0.125], ["V", "4b", 0, 0.25, 0.625], ["O", "16f", 0.1391, 0.0011, 0.7037]], "relaxed_in": "r²SCAN", "starting_structure": "a measured one from the Crystallography Open Database"}, "values": {"host_band_gap_eV": 3.29, "stable_charges": [1, 0], "transition_levels": [{"charges": "+1/0", "above_valence_band_eV": 2.43, "below_conduction_band_eV": 0.86}], "formation_energy_with_fermi_level_at_valence_band_top_eV": {"+1": -1.33, "0": 1.1, "-1": 5.0}, "formation_energy_with_fermi_level_in_mid_gap_eV": 0.32, "growth_for_these_energies": {"favours_the_defect": "most", "chemical_potentials_from_elements_at_0_K_eV": {"H": -0.71}, "in_equilibrium_with": ["H₂ gas at 1000 K and 1 bar"]}, "unpaired_electrons": {"+1": 0, "0": 1}, "capture_of_a_carrier": {"charge_before": 0, "captures": "hole", "zero_phonon_line_eV": 2.43, "relaxation_energy_eV": 0.86, "mean_phonon_energy_meV": 76, "huang_rhys_factor": 11.3, "classical_barrier_to_nonradiative_capture_eV": 0.71, "emission_peak_if_radiative_eV": 1.57, "emission_width_at_300_K_eV": 0.63}}, "ground_state": {"method": "r²SCAN", "program": "our DFT code", "energy_above_hull_meV_per_atom": 0, "magnetic_order": "none"}, "notes_on_the_results": {"notes": ["Aligned by the mean electrostatic potential, HSE06's valence-band top lies 0.46 eV below r²SCAN's, and its conduction-band bottom 0.42 eV above r²SCAN's, whose gap is 2.41 eV with the supercell's settings. These values leave out spin–orbit coupling, which narrows the ground state's gap by 0.14 eV. Unless it is said below, a deep level stays put while those edges move, so its depth changes by that edge's shift.", "At a charge of +1, it has 1 O at 1.04 Å. At a charge of 0, with one unpaired electron and 81% of the atoms' spin on one V, it has 1 O at 1.00 Å.", "At a charge of −1 it or the atoms near it can rearrange, but the best such structure that was found misses being stable by 0.61 eV where it comes nearest: it has 1 V at 1.57 Å.", "At a charge of 0 the defect can capture a hole from the valence-band top, which frees 2.43 eV. The atoms then move, by 2.8 amu^½ Å in mass-weighted distance, and give 0.86 eV to phonons, so the emission peaks at 1.57 eV. Of that relaxation, 0.27 eV is the correction for the cell's size, mostly for the ions' polarisation beyond it. The motion and its forces are only those within the cell. By the forces that set off that motion, the phonons' mean energy is 76 meV, and so the Huang–Rhys factor is 11. That makes the band 0.60 eV wide at half its height in the cold, and 0.63 eV at 300 K. The two states' parabolas cross 0.71 eV up, which is the classical barrier to capture without light. Any error in HSE06's gap passes into these energies. Stiff modes rule the phonons' mean energy, so the Huang–Rhys factor is a lower bound. In our tests in GaN, this method's emission peaks were 0.15 to 0.9 eV too low.", "H₂ is taken as no richer than at 1000 K and 1 bar, and all else is at 0 K. Steam and hydrogen's other gaseous compounds are counted only as solids at 0 K, so in a crystal that hydrogen reduces easily the true formation energy is higher. With the Fermi level less than 1.33 eV above the valence-band top its energy is below zero, so it would form until it had pushed the Fermi level back.", "The remaining notes are on the crystal's structure and ground state.", "The crystal's relaxation began in space group C2/c with 12 atoms in the primitive cell, and ended within 0.03 Å of the higher symmetry of space group I4_1/a.", "Without spin–orbit coupling, a wide gap in r²SCAN of an oxide of Bi is typically within about 10% of the measured edge of absorption."]}, "run_times": {"this_property": ["Our DFT code, r²SCAN single point (12 atoms, 75 k-points): 6 s on 4 vCPUs (AMD EPYC).", "Our DFT code, HSE06 single point with band energies (12 atoms, 75 k-points, bands at 5 k-points): 73 s on 16 vCPUs (AMD EPYC).", "Our DFT code, r²SCAN single point with band energies (12 atoms, 128 k-points, bands at 4 k-points): 7 s on 4 vCPUs (AMD EPYC).", "Our DFT code, r²SCAN DFPT Γ-point phonons, permittivity and Born charges with their ground state (12 atoms, 128 k-points, further k-points of its own for the field's response): 29 s on 16 vCPUs (AMD EPYC).", "Our DFT code, r²SCAN DFPT Γ-point phonons with their ground state (12 atoms, 432 k-points): 52 s on 16 vCPUs (Intel Xeon).", "pydefect, finite-size charge corrections, 12 runs: 2 s each on 4 vCPUs (Intel Xeon), summing to 24 s.", "Its runs, timed or not, include those on the perfect crystal, and any on an element, but not those behind its hull of competing phases."]}}